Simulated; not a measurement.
{"material": "Al₀.₄₃₇₅Ga₀.₅₆₂₅As/MgS on GaAs(110)", "family": "junctions between semiconductors of different families", "design": {"substrate": "GaAs", "face": "110", "first": "Al0.4375Ga0.5625As", "second": "MgS"}, "junction": "Al₀.₄₃₇₅Ga₀.₅₆₂₅As/MgS on GaAs(110)", "substrate": "GaAs", "face": "110", "method": "VASP. Each layer is strained to the substrate's lattice and relaxed in r²SCAN+rVV10. Its band edges are HSE06's, plus the shift that spin–orbit coupling gives the valence edge in r²SCAN. A superlattice of the two, relaxed in r²SCAN, lines them up. An alloy's conduction edge is the centre of its lowest unfolded valley. Its valence edge comes from the centre of its cell's three top levels, split again by the standard three-band formula, with its parents' calculated splitting under this strain and the cell's own strength of spin–orbit coupling.", "check_against_measurements": {"summary": "Against 14 measured junctions between families, the barrier for holes missed by 0.38 eV on average and by up to 0.75. Ten have germanium or its tin alloy as one side, six of them from one laboratory, and all ten steps came out too large in size. Only two join a III–V to a II–VI, and both came out about 0.2 eV too small. The other two, with silicon and copper chloride, came out 0.6 eV too small, and silicon-rich layers were left out of these rules after that was seen. Ten were measured on (001), where the offset depends on the interface's make-up, and all were calculated on (110). Barriers for electrons missed by 0.34 on average, their changes were no better than predicting none, and the gaps weren't scored.", "properties": {"barrier for holes": {"bar": "missed, with values 0.38 eV off on average against a bar of 0.34, though its error in a change is 0.17 where predicting no change has 0.49", "least_change_taken_as_resolved": "0.65 eV"}}, "failed": {"barrier for electrons": "an error in a change of 0.34 eV, against a bar of 0.17 and 0.33 for predicting no change"}}, "limits": "The atoms are at rest and the interfaces abrupt. Each layer is taken as coherent and uniform, whether or not it could be grown so. This method's gaps are mostly too small, by up to about 0.3 eV in cubic III–V compounds, 0.5 in cubic II–VI ones and 0.9 in ZnO, so it can close a narrow gap that is really open. Real interfaces between families mix and dope each other, which is left out. Against the centre of the top levels in cells of 256 atoms, in r²SCAN without spin–orbit coupling, an alloy's valence edge was mostly within 0.04 eV, but up to 0.12 too low in alloys of very unlike anions, whose highest, partly localised level lay up to 0.18 above it. The small cell also mixes the valleys, so the conduction edge can lie 0.3 eV above the cell's lowest level, and is then uncertain by about 0.1.", "definition": "A barrier is the step in energy that a carrier meets in passing from the first layer into the second, as the mean of the superlattice's two interfaces. For electrons it is the second layer's conduction edge less the first's, and for holes the first layer's valence edge less the second's.", "barriers_eV": {"HSE06": {"electrons": 0.045, "holes": 2.486}, "HSE06 with spin–orbit coupling": {"electrons": 0.045, "holes": 2.566}}, "alignment_as_calculated": "of type I, with both carriers in the first layer, though its smaller barrier is near enough to zero for the method's error to change the type", "first_layer": {"material": "Al0.4375Ga0.5625As", "cell": "one special quasirandom structure of 32 atoms", "unstrained_a_by_Vegards_law_A": 5.657, "mean_strain_in_plane_percent": -0.11, "strain_along_growth_axis_percent": 0.04, "mean_tensile_stress_in_plane_GPa": -0.2, "mean_bond_lengths_A": {"Al–As": 2.448, "Ga–As": 2.448}, "band_gap_eV": {"HSE06": 2.023, "HSE06 with spin–orbit coupling": 1.921}, "HSE06_valleys_above_conduction_edge_eV": {"Γ": [0.0], "X": [0.03, 0.03, 0.02], "Δ": [0.09, 0.09, 0.08], "L": [0.17, 0.17, 0.17, 0.17]}, "splitting_of_top_two_valence_bands_from_its_parents_under_this_strain_eV": 0.009, "small_cells_own_highest_level_above_the_valence_edge_eV": -0.001, "structure_before_relaxing": {"cell_A": [[7.992, 0.0, 0.0], [0.0, 11.302, 0.0], [0.0, 0.0, 8.005]], "symbols": ["Al", "As", "Al", "As", "Ga", "As", "Ga", "As", "Al", "As", "Al", "As", "Ga", "As", "Al", "As", "Al", "As", "Ga", "As", "Ga", "As", "Ga", "As", "Ga", "As", "Al", "As", "Ga", "As", "Ga", "As"], "positions_A": [[0.0, 0.0, 1.001], [0.0, 1.413, 3.002], [1.998, 2.826, 3.002], [1.998, 4.238, 1.001], [0.0, 0.0, 5.003], [0.0, 1.413, 7.005], [1.998, 2.826, 7.005], [1.998, 4.238, 5.003], [0.0, 5.651, 1.001], [0.0, 7.064, 3.002], [1.998, 8.476, 3.002], [1.998, 9.889, 1.001], [0.0, 5.651, 5.003], [0.0, 7.064, 7.005], [1.998, 8.476, 7.005], [1.998, 9.889, 5.003], [3.996, 0.0, 1.001], [3.996, 1.413, 3.002], [5.994, 2.826, 3.002], [5.994, 4.238, 1.001], [3.996, 0.0, 5.003], [3.996, 1.413, 7.005], [5.994, 2.826, 7.005], [5.994, 4.238, 5.003], [3.996, 5.651, 1.001], [3.996, 7.064, 3.002], [5.994, 8.476, 3.002], [5.994, 9.889, 1.001], [3.996, 5.651, 5.003], [3.996, 7.064, 7.005], [5.994, 8.476, 7.005], [5.994, 9.889, 5.003]]}, "structure_after_relaxing": {"cell_A": [[7.992, 0.0, 0.0], [0.0, 11.302, 0.0], [0.0, 0.0, 8.003]], "symbols": ["Al", "As", "Al", "As", "Ga", "As", "Ga", "As", "Al", "As", "Al", "As", "Ga", "As", "Al", "As", "Al", "As", "Ga", "As", "Ga", "As", "Ga", "As", "Ga", "As", "Al", "As", "Ga", "As", "Ga", "As"], "positions_A": [[-0.002, -0.001, 1.0], [0.001, 1.414, 3.0], [2.0, 2.827, 3.003], [1.996, 4.237, 1.001], [-0.002, 0.004, 5.004], [-0.0, 1.415, 7.005], [1.999, 2.829, 7.0], [1.998, 4.239, 5.002], [-0.0, 5.651, 0.999], [0.001, 7.062, 3.001], [1.997, 8.476, 3.002], [1.998, 9.889, 1.001], [-0.001, 5.65, 5.004], [0.001, 7.064, 7.003], [1.997, 8.48, 7.002], [1.999, 9.89, 5.002], [3.997, -0.001, 1.0], [3.995, 1.412, 3.001], [5.992, 2.825, 3.004], [5.996, 4.236, 1.0], [3.997, 0.005, 5.004], [3.996, 1.413, 7.004], [5.992, 2.827, 7.0], [5.994, 4.238, 5.002], [3.998, 5.647, 0.999], [3.996, 7.063, 3.002], [5.995, 8.473, 3.001], [5.994, 9.888, 1.001], [3.997, 5.649, 5.004], [3.994, 7.064, 7.002], [5.993, 8.475, 7.001], [5.993, 9.888, 5.001]]}}, "second_layer": {"material": "MgS", "cell": "four atoms", "unstrained_a_by_Vegards_law_A": 5.647, "mean_strain_in_plane_percent": 0.07, "strain_along_growth_axis_percent": -0.15, "mean_tensile_stress_in_plane_GPa": -0.1, "mean_bond_lengths_A": {"Mg–S": 2.445}, "band_gap_eV": {"HSE06": 4.554, "HSE06 with spin–orbit coupling": 4.532}, "HSE06_valleys_above_conduction_edge_eV": {"Γ": [0.0], "X": [0.29, 0.29, 0.29], "Δ": [0.49, 0.49, 0.5], "L": [1.71, 1.71, 1.72, 1.72]}, "r2SCAN_splitting_of_top_two_valence_bands_eV": 0.009, "structure_before_relaxing": {"cell_A": [[3.996, 0.0, 0.0], [0.0, 5.651, 0.0], [0.0, 0.0, 3.991]], "symbols": ["Mg", "S", "Mg", "S"], "positions_A": [[0.0, 0.0, 0.998], [0.0, 1.413, 2.994], [1.998, 2.826, 2.994], [1.998, 4.238, 0.998]]}, "structure_after_relaxing": {"cell_A": [[3.996, 0.0, 0.0], [0.0, 5.651, 0.0], [0.0, 0.0, 3.987]], "symbols": ["Mg", "S", "Mg", "S"], "positions_A": [[-0.0, -0.001, 0.997], [0.0, 1.414, 2.99], [1.998, 2.824, 2.99], [1.998, 4.239, 0.997]]}}, "superlattice_before_relaxing": {"cell_A": [[7.992, 0.0, 0.0], [0.0, 11.302, 0.0], [0.0, 0.0, 31.955]], "symbols": ["Al", "As", "Al", "As", "Ga", "As", "Ga", "As", "Al", "As", "Al", "As", "Ga", "As", "Al", "As", "Al", "As", "Ga", "As", "Ga", "As", "Ga", "As", "Ga", "As", "Al", "As", "Ga", "As", "Ga", "As", "Al", "As", "Al", "As", "Ga", "As", "Ga", "As", "Al", "As", "Al", "As", "Ga", "As", "Al", "As", "Al", "As", "Ga", "As", "Ga", "As", "Ga", "As", "Ga", "As", "Al", "As", "Ga", "As", "Ga", "As", "Mg", "S", "Mg", "S", "Mg", "S", "Mg", "S", "Mg", "S", "Mg", "S", "Mg", "S", "Mg", "S", "Mg", "S", "Mg", "S", "Mg", "S", "Mg", "S", "Mg", "S", "Mg", "S", "Mg", "S", "Mg", "S", "Mg", "S", "Mg", "S", "Mg", "S", "Mg", "S", "Mg", "S", "Mg", "S", "Mg", "S", "Mg", "S", "Mg", "S", "Mg", "S", "Mg", "S", "Mg", "S", "Mg", "S", "Mg", "S", "Mg", "S", "Mg", "S"], "positions_A": [[7.99, 11.301, 1.0], [0.001, 1.414, 3.0], [2.0, 2.827, 3.003], [1.996, 4.237, 1.001], [7.99, 0.004, 5.004], [7.992, 1.415, 7.005], [1.999, 2.829, 7.0], [1.998, 4.239, 5.002], [7.991, 5.651, 0.999], [0.001, 7.062, 3.001], [1.997, 8.476, 3.002], [1.998, 9.889, 1.001], [7.991, 5.65, 5.004], [0.001, 7.064, 7.003], [1.997, 8.48, 7.002], [1.999, 9.89, 5.002], [3.997, 11.301, 1.0], [3.995, 1.412, 3.001], [5.992, 2.825, 3.004], [5.996, 4.236, 1.0], [3.997, 0.005, 5.004], [3.996, 1.413, 7.004], [5.992, 2.827, 7.0], [5.994, 4.238, 5.002], [3.998, 5.647, 0.999], [3.996, 7.063, 3.002], [5.995, 8.473, 3.001], [5.994, 9.888, 1.001], [3.997, 5.649, 5.004], [3.994, 7.064, 7.002], [5.993, 8.475, 7.001], [5.993, 9.888, 5.001], [7.99, 11.301, 9.003], [0.001, 1.414, 11.003], [2.0, 2.827, 11.007], [1.996, 4.237, 9.004], [7.99, 0.004, 13.007], [7.992, 1.415, 15.008], [1.999, 2.829, 15.003], [1.998, 4.239, 13.005], [7.991, 5.651, 9.003], [0.001, 7.062, 11.004], [1.997, 8.476, 11.005], [1.998, 9.889, 9.004], [7.991, 5.65, 13.007], [0.001, 7.064, 15.007], [1.997, 8.48, 15.006], [1.999, 9.89, 13.005], [3.997, 11.301, 9.004], [3.995, 1.412, 11.004], [5.992, 2.825, 11.007], [5.996, 4.236, 9.003], [3.997, 0.005, 13.007], [3.996, 1.413, 15.007], [5.992, 2.827, 15.003], [5.994, 4.238, 13.005], [3.998, 5.647, 9.002], [3.996, 7.063, 11.006], [5.995, 8.473, 11.004], [5.994, 9.888, 9.004], [3.997, 5.649, 13.007], [3.994, 7.064, 15.005], [5.993, 8.475, 15.004], [5.993, 9.888, 13.004], [0.0, 11.301, 17.003], [0.0, 1.414, 18.997], [1.998, 2.824, 18.997], [1.998, 4.239, 17.003], [0.0, 11.301, 20.99], [0.0, 1.414, 22.984], [1.998, 2.824, 22.984], [1.998, 4.239, 20.99], [0.0, 11.301, 24.977], [0.0, 1.414, 26.971], [1.998, 2.824, 26.971], [1.998, 4.239, 24.977], [0.0, 11.301, 28.964], [0.0, 1.414, 30.958], [1.998, 2.824, 30.958], [1.998, 4.239, 28.964], [0.0, 5.65, 17.003], [0.0, 7.065, 18.997], [1.998, 8.475, 18.997], [1.998, 9.89, 17.003], [0.0, 5.65, 20.99], [0.0, 7.065, 22.984], [1.998, 8.475, 22.984], [1.998, 9.89, 20.99], [0.0, 5.65, 24.977], [0.0, 7.065, 26.971], [1.998, 8.475, 26.971], [1.998, 9.89, 24.977], [0.0, 5.65, 28.964], [0.0, 7.065, 30.958], [1.998, 8.475, 30.958], [1.998, 9.89, 28.964], [3.996, 11.301, 17.003], [3.996, 1.414, 18.997], [5.994, 2.824, 18.997], [5.994, 4.239, 17.003], [3.996, 11.301, 20.99], [3.996, 1.414, 22.984], [5.994, 2.824, 22.984], [5.994, 4.239, 20.99], [3.996, 11.301, 24.977], [3.996, 1.414, 26.971], [5.994, 2.824, 26.971], [5.994, 4.239, 24.977], [3.996, 11.301, 28.964], [3.996, 1.414, 30.958], [5.994, 2.824, 30.958], [5.994, 4.239, 28.964], [3.996, 5.65, 17.003], [3.996, 7.065, 18.997], [5.994, 8.475, 18.997], [5.994, 9.89, 17.003], [3.996, 5.65, 20.99], [3.996, 7.065, 22.984], [5.994, 8.475, 22.984], [5.994, 9.89, 20.99], [3.996, 5.65, 24.977], [3.996, 7.065, 26.971], [5.994, 8.475, 26.971], [5.994, 9.89, 24.977], [3.996, 5.65, 28.964], [3.996, 7.065, 30.958], [5.994, 8.475, 30.958], [5.994, 9.89, 28.964]]}, "superlattice_after_relaxing": {"cell_A": [[7.992, 0.0, 0.0], [0.0, 11.302, 0.0], [0.0, 0.0, 31.955]], "symbols": ["Al", "As", "Al", "As", "Ga", "As", "Ga", "As", "Al", "As", "Al", "As", "Ga", "As", "Al", "As", "Al", "As", "Ga", "As", "Ga", "As", "Ga", "As", "Ga", "As", "Al", "As", "Ga", "As", "Ga", "As", "Al", "As", "Al", "As", "Ga", "As", "Ga", "As", "Al", "As", "Al", "As", "Ga", "As", "Al", "As", "Al", "As", "Ga", "As", "Ga", "As", "Ga", "As", "Ga", "As", "Al", "As", "Ga", "As", "Ga", "As", "Mg", "S", "Mg", "S", "Mg", "S", "Mg", "S", "Mg", "S", "Mg", "S", "Mg", "S", "Mg", "S", "Mg", "S", "Mg", "S", "Mg", "S", "Mg", "S", "Mg", "S", "Mg", "S", "Mg", "S", "Mg", "S", "Mg", "S", "Mg", "S", "Mg", "S", "Mg", "S", "Mg", "S", "Mg", "S", "Mg", "S", "Mg", "S", "Mg", "S", "Mg", "S", "Mg", "S", "Mg", "S", "Mg", "S", "Mg", "S", "Mg", "S", "Mg", "S"], "positions_A": [[7.99, 11.382, 1.018], [0.003, 1.572, 2.966], [1.996, 2.996, 3.006], [1.986, 4.349, 0.987], [7.99, 0.16, 4.979], [7.992, 1.567, 6.988], [1.999, 2.984, 7.009], [1.998, 4.393, 5.011], [7.991, 5.743, 1.028], [0.001, 7.231, 2.97], [1.994, 8.653, 2.996], [1.998, 10.011, 0.981], [7.991, 5.81, 4.98], [0.002, 7.22, 6.989], [1.996, 8.639, 7.01], [2.0, 10.043, 5.009], [3.997, 11.383, 1.021], [3.992, 1.576, 2.966], [5.995, 2.989, 3.013], [6.006, 4.344, 0.985], [3.997, 0.162, 4.977], [3.995, 1.566, 6.988], [5.992, 2.981, 7.009], [5.994, 4.394, 5.012], [3.998, 5.702, 1.078], [3.995, 7.237, 2.985], [5.998, 8.65, 2.996], [5.993, 10.008, 0.98], [3.997, 5.807, 4.99], [3.993, 7.221, 6.993], [5.993, 8.632, 7.008], [5.992, 10.042, 5.007], [7.99, 11.456, 8.99], [0.002, 1.57, 10.988], [2.0, 2.985, 11.018], [1.995, 4.393, 9.014], [7.993, 0.175, 12.999], [7.991, 1.515, 15.029], [1.998, 2.89, 14.935], [1.998, 4.406, 13.021], [7.992, 5.809, 8.991], [0.001, 7.221, 10.992], [1.997, 8.637, 11.025], [1.998, 10.044, 9.017], [7.993, 5.831, 13.008], [0.012, 7.175, 15.035], [1.998, 8.571, 14.985], [1.998, 10.05, 13.035], [3.997, 11.456, 8.99], [3.994, 1.568, 10.99], [5.992, 2.982, 11.018], [5.997, 4.394, 9.012], [3.995, 0.174, 13.001], [3.997, 1.515, 15.03], [5.994, 2.89, 14.93], [5.994, 4.411, 13.019], [3.997, 5.804, 8.995], [3.995, 7.223, 10.996], [5.995, 8.631, 11.017], [5.994, 10.044, 9.014], [3.994, 5.83, 13.007], [3.985, 7.175, 15.035], [5.994, 8.53, 14.938], [5.994, 10.054, 13.023], [-0.01, 11.195, 17.028], [0.002, 1.265, 19.045], [1.998, 2.667, 18.986], [1.998, 4.112, 16.996], [-0.0, 11.148, 21.019], [0.0, 1.27, 23.002], [1.998, 2.679, 22.975], [1.998, 4.089, 20.98], [0.0, 11.154, 24.989], [-0.0, 1.262, 26.987], [1.998, 2.67, 26.945], [1.998, 4.094, 24.965], [0.0, 11.133, 28.971], [-0.0, 1.281, 30.974], [2.0, 2.729, 30.95], [1.999, 4.086, 28.923], [-0.003, 5.537, 17.022], [-0.001, 6.915, 19.043], [1.998, 8.306, 18.992], [1.998, 9.759, 16.989], [-0.0, 5.497, 21.018], [0.0, 6.921, 23.002], [1.998, 8.329, 22.974], [1.998, 9.739, 20.977], [0.0, 5.503, 24.989], [-0.0, 6.911, 26.989], [1.998, 8.319, 26.945], [1.998, 9.745, 24.964], [-0.0, 5.483, 28.976], [-0.001, 6.933, 30.979], [2.008, 8.373, 30.955], [1.996, 9.736, 28.924], [4.006, 11.195, 17.029], [3.994, 1.265, 19.045], [5.994, 2.664, 18.987], [5.994, 4.107, 16.996], [3.996, 11.148, 21.019], [3.996, 1.27, 23.002], [5.994, 2.678, 22.975], [5.994, 4.088, 20.98], [3.996, 11.153, 24.988], [3.996, 1.261, 26.987], [5.993, 2.67, 26.945], [5.994, 4.095, 24.964], [3.995, 11.13, 28.97], [3.995, 1.277, 30.973], [5.99, 2.725, 30.947], [5.993, 4.087, 28.923], [4.0, 5.538, 17.022], [3.997, 6.915, 19.042], [5.994, 8.314, 18.991], [5.994, 9.758, 17.0], [3.996, 5.497, 21.017], [3.996, 6.921, 23.0], [5.994, 8.329, 22.976], [5.994, 9.74, 20.982], [3.996, 5.503, 24.987], [3.996, 6.912, 26.984], [5.993, 8.319, 26.946], [5.994, 9.745, 24.966], [3.995, 5.49, 28.978], [3.996, 6.932, 30.969], [5.983, 8.374, 30.953], [5.995, 9.737, 28.924]]}, "run_times": ["r²SCAN+rVV10 relaxation of a strained layer in VASP, 2 runs (4 to 32 atoms): 64 to 371 s each on 16 vCPUs (AMD EPYC, Intel Xeon).", "r²SCAN and HSE06 levels of a strained layer in VASP, 2 runs (4 to 32 atoms): 69 to 900 s each on 16 vCPUs (AMD EPYC, Intel Xeon).", "r²SCAN levels of a strained layer, without and with spin–orbit coupling, in VASP, 2 runs (4 to 32 atoms): 46 to 442 s each on 16 vCPUs (AMD EPYC, Intel Xeon).", "r²SCAN relaxation of the superlattice in VASP (128 atoms): 2,594 s on 60 vCPUs (AMD EPYC)."]}